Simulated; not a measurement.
{"formula": "Y6BiSb2As3", "space_group": "C2/m", "property": "orbital make-up of the electronic states", "method": {"name": "r²SCAN+rVV10, with Löwdin's projections of the states", "program": "our DFT code", "known_error": "In our tests on 61 crystals, our DFT code and VASP agreed within 0.05 eV on a centre and 1 point on a share nine times in ten, but another choice of orbitals often changes a share by 10 to 60% of itself, and typically moves a centre by 0.1 eV, or by 0.3 for an early metal's d and 0.7 for a metal's p."}, "notes": ["Our DFT code projects the states on free atoms' orbitals, made orthogonal by Löwdin's method, and our own script averages over energy, so counts and shares are approximate.", "A shell's centre is the mean energy of the middle 80% of its filled states, over all its element's atoms, and its marks are the means around their 10% and 90% points. Its count includes its share of the bonds, so a formally empty shell has one too.", "Energies are from the Fermi level, and states are counted down to −17 eV. A shell may have gaps between its marks, so its centre is a mean and needn't be a level. Weight in a distant band can pull a mark far out, and the centre too.", "Densities of states are of both spins, and are converged to about 5%, except beside narrow peaks and in dips. Those at the Fermi level are averaged over about 0.1 eV, so beside a steep edge they take in its tail.", "The rest of the states lies in shells that aren't named, such as most elements' outer s, or in no orbital, as between the atoms. Most metals' empty p shells aren't projected on, so their neighbours' counts and shares take in part of that weight.", "The d shell of Y is wide enough to take in part of the neighbours' states, so its weight in the filled states and at the Fermi level can be too high.", "These states are calculated without spin–orbit coupling, which would split Bi 6p and Sb 5p."], "values": {"filled_shells": {"Y 4d": {"electrons_per_atom": 1.9, "centre_eV": null, "lower_mark_eV": null, "upper_mark_eV": -1.0}, "Bi 6s": {"electrons_per_atom": 1.6, "centre_eV": -10.63, "lower_mark_eV": -11.1, "upper_mark_eV": -9.9}, "Bi 6p": {"electrons_per_atom": 3.8, "centre_eV": -2.01, "lower_mark_eV": -3.6, "upper_mark_eV": -0.8}, "Sb 5s": {"electrons_per_atom": 1.5, "centre_eV": -9.06, "lower_mark_eV": -9.4, "upper_mark_eV": -8.2}, "Sb 5p": {"electrons_per_atom": 3.9, "centre_eV": -2.14, "lower_mark_eV": -3.6, "upper_mark_eV": -1.0}, "As 4s": {"electrons_per_atom": 1.5, "centre_eV": -10.65, "lower_mark_eV": -11.0, "upper_mark_eV": -10.1}, "As 4p": {"electrons_per_atom": 4.0, "centre_eV": -2.6, "lower_mark_eV": -3.8, "upper_mark_eV": -1.5}}, "states_at_the_fermi_level_per_eV_per_atom": 0.12, "mean_states_per_eV_per_atom_in_ranges_from_the_fermi_level": {"−1.5 to 0 eV": 0.39, "−0.3 to 0 eV": 0.11, "0 to 0.3 eV": 0.12, "0 to 1.5 eV": 0.26}, "shares_at_the_fermi_level_percent": {"Y 4d": 59, "Sb 5p": 16, "As 4p": 13, "Bi 6p": 10, "the rest": 3}, "states_at_the_fermi_level_per_eV_per_atom_of_its_element": {"Y 4d": 0.14, "Bi 6s": 0.0, "Bi 6p": 0.15, "Sb 5s": 0.0, "Sb 5p": 0.11, "As 4s": 0.0, "As 4p": 0.064}}, "structure": {"cell": {"a": 18.581, "b": 4.228, "c": 8.538, "beta": 104.02}, "sites": [["Y", "4i", 0.1634, 0, 0.5924], ["Y", "4i", 0.1719, 0, 0.0747], ["Y", "4i", 0.4961, 0, 0.2632], ["Bi", "2a", 0, 0, 0], ["Sb", "4i", 0.3335, 0, 0.667], ["As", "2c", 0, 0, 0.5], ["As", "4i", 0.3335, 0, 0.1672]], "relaxed_in": "r²SCAN+rVV10", "starting_structure": "a calculated one from the Alexandria database"}, "ground_state": {"method": "r²SCAN+rVV10", "program": "our DFT code", "energy_above_hull_meV_per_atom": 24, "magnetic_order": "none"}, "notes_on_the_results": {"notes": ["Part of Y 4d lies far down, among the s bands, which pull its lower mark down to −8.3 eV, and can pull its centre too, which comes out at −2.67 eV, so neither is given as a value.", "Within 1.5 eV of the Fermi level the density of states, per eV and atom and averaged over about 0.1 eV, is highest (0.71) at −1.25 eV. Within 1.5 eV of the Fermi level it is lowest (0.11) at −0.10 eV."]}, "run_times": {"this_property": ["Our DFT code, r²SCAN+rVV10 single point with density of states (12 atoms, 405 k-points, 2,048-point k-mesh for the density of states): 1.9 min on 16 vCPUs (AMD EPYC)."]}}